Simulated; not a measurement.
{"series": "CH2*, on the clean faces of conductors", "what_changes": "the face", "about": "These values are gathered from the members' own records, and the series may have further members that aren't given here. A pair of members is compared in the methods that have both. The methods disagree on it if two put it in opposite orders, each by more than any stated margin, and it's otherwise too close to tell if one is within that margin. Signs are counted likewise. A percentage is null where the mean size is within the margin. Agreement between methods doesn't show that they're right.", "quantities": [{"quantity": "the energy of CH4(g) → CH2* + H2(g), in eV", "methods_and_checks": ["Plane-wave PAW DFT. rev-vdW-DF2 made the structures and vibrations, from starts that learned potentials proposed, and r²SCAN+rVV10, optB88-vdW and RPBE are single points on those structures. optB88-vdW is close kin to rev-vdW-DF2, so their agreement shows little, and RPBE has no dispersion, so it binds large fragments too weakly. A star marks what is adsorbed. Each fragment is alone in its cell on a clean face, where a film that grows is crowded and rough. Energies are electronic, with no zero-point energy unless they say so. Against 9 binding energies of H, O and small molecules on Ru, Rh and Ir, derived from measurements, the mean absolute error was 0.33 eV (29% of the mean size) in rev-vdW-DF2, 0.49 (43%) in r²SCAN+rVV10, 0.33 (29%) in optB88-vdW and 0.29 (25%) in RPBE. In rev-vdW-DF2, all of them were too strong. RPBE's error is mostly that of NH₃ and two alkanes, which it binds too weakly or not at all. In rev-vdW-DF2, 7 differences between them of over 0.2 eV (0.61 on average) were 25% off, and 100% had the right sign. So rev-vdW-DF2 missed our pass mark (0.2 eV and 25%, with differences under 50% off and 85% right in sign). Trends between faces are barely tested. No measured case had a halogen, a precursor or a large ligand, or was on Mo or a compound."], "members": [{"member": "Al₃Sc(111)", "rev-vdW-DF2": 0.4, "r²SCAN+rVV10": 0.4, "optB88-vdW": 0.36, "RPBE": 0.85}, {"member": "Al₃Ti(110)", "rev-vdW-DF2": 0.82, "r²SCAN+rVV10": 0.89, "optB88-vdW": 0.77, "RPBE": 1.25}, {"member": "C49-TiSi₂(021)", "rev-vdW-DF2": 0.59, "r²SCAN+rVV10": 0.61, "optB88-vdW": 0.57, "RPBE": 1.0}, {"member": "C54-TiSi₂(111)", "rev-vdW-DF2": 0.87, "r²SCAN+rVV10": 0.96, "optB88-vdW": 0.89, "RPBE": 1.33}, {"member": "C54-TiSi₂(131)", "rev-vdW-DF2": 0.39, "r²SCAN+rVV10": 0.39, "optB88-vdW": 0.39, "RPBE": 0.86}, {"member": "Co(0001)", "rev-vdW-DF2": 0.84, "r²SCAN+rVV10": 1.06, "optB88-vdW": 0.91, "RPBE": 1.42}, {"member": "CoAl(110)", "rev-vdW-DF2": 0.79, "r²SCAN+rVV10": 0.69, "optB88-vdW": 0.9, "RPBE": 1.26}, {"member": "CoSi(100)", "rev-vdW-DF2": 0.84, "r²SCAN+rVV10": 0.89, "optB88-vdW": 0.83, "RPBE": 1.21}, {"member": "CoSi₂(110)", "rev-vdW-DF2": 0.38, "r²SCAN+rVV10": 0.34, "optB88-vdW": 0.35, "RPBE": 0.77}, {"member": "CoSi₂(111)", "rev-vdW-DF2": 0.79, "r²SCAN+rVV10": 0.76, "optB88-vdW": 0.8, "RPBE": 1.18}, {"member": "CsCl-type RuSi(110)", "rev-vdW-DF2": 1.27, "r²SCAN+rVV10": 1.29, "optB88-vdW": 1.32, "RPBE": 1.83}, {"member": "Cu(111)", "rev-vdW-DF2": 1.81, "r²SCAN+rVV10": 1.72, "optB88-vdW": 1.85, "RPBE": 2.28}, {"member": "D0₂₃-ZrAl₃(110)", "rev-vdW-DF2": 0.37, "r²SCAN+rVV10": 0.43, "optB88-vdW": 0.31, "RPBE": 0.67}, {"member": "HfN(100)", "rev-vdW-DF2": 1.08, "r²SCAN+rVV10": 0.86, "optB88-vdW": 0.94, "RPBE": 1.37}, {"member": "HfSi(210)", "rev-vdW-DF2": 0.56, "r²SCAN+rVV10": 0.6, "optB88-vdW": 0.58, "RPBE": 1.07}, {"member": "Ir(100)", "rev-vdW-DF2": 0.33, "r²SCAN+rVV10": 0.3, "optB88-vdW": 0.35, "RPBE": 0.78}, {"member": "Ir(111)", "note": "In DFT 1 of its 2 starts didn't stay whole, and the lowest of those became CH* + H*, so this minimum may be a high and short-lived one, whose energy is no guide to how strongly the face binds it.", "rev-vdW-DF2": 0.65, "r²SCAN+rVV10": 0.64, "optB88-vdW": 0.69, "RPBE": 1.12}, {"member": "Ir(211)", "rev-vdW-DF2": 0.08, "r²SCAN+rVV10": 0.05, "optB88-vdW": 0.1, "RPBE": 0.44}, {"member": "IrSi(011)", "rev-vdW-DF2": 0.72, "r²SCAN+rVV10": 0.61, "optB88-vdW": 0.81, "RPBE": 1.16}, {"member": "MnP-type RhSi(011)", "rev-vdW-DF2": 0.91, "r²SCAN+rVV10": 0.94, "optB88-vdW": 0.91, "RPBE": 1.33}, {"member": "Mo(110)", "rev-vdW-DF2": 0.24, "r²SCAN+rVV10": 0.19, "optB88-vdW": 0.3, "RPBE": 0.71}, {"member": "Mo(111)", "rev-vdW-DF2": 0.5, "r²SCAN+rVV10": 0.52, "optB88-vdW": 0.51, "RPBE": 0.9}, {"member": "Mo(321)", "rev-vdW-DF2": 0.33, "r²SCAN+rVV10": 0.26, "optB88-vdW": 0.38, "RPBE": 0.76}, {"member": "Mo₃Si(110)", "rev-vdW-DF2": 0.89, "r²SCAN+rVV10": 0.98, "optB88-vdW": 0.88, "RPBE": 1.28}, {"member": "Mo₅Si₃(110)", "rev-vdW-DF2": 0.62, "r²SCAN+rVV10": 0.61, "optB88-vdW": 0.61, "RPBE": 0.92}, {"member": "NbSi₂(10-12)", "rev-vdW-DF2": 0.44, "r²SCAN+rVV10": 0.43, "optB88-vdW": 0.46, "RPBE": 0.91}, {"member": "Ni(111)", "rev-vdW-DF2": 0.83, "r²SCAN+rVV10": 0.91, "optB88-vdW": 0.9, "RPBE": 1.38}, {"member": "NiAl(100)", "rev-vdW-DF2": 0.07, "r²SCAN+rVV10": 0.13, "optB88-vdW": -0.01, "RPBE": 0.4}, {"member": "NiAl(110)", "rev-vdW-DF2": 1.48, "r²SCAN+rVV10": 1.46, "optB88-vdW": 1.5, "RPBE": 1.96}, {"member": "NiSi₂(111)", "rev-vdW-DF2": 1.07, "r²SCAN+rVV10": 1.13, "optB88-vdW": 1.05, "RPBE": 1.46}, {"member": "Ni₂Al₃(10-11)", "rev-vdW-DF2": 0.23, "r²SCAN+rVV10": 0.3, "optB88-vdW": 0.16, "RPBE": 0.48}, {"member": "Pt(111)", "rev-vdW-DF2": 0.74, "r²SCAN+rVV10": 0.69, "optB88-vdW": 0.77, "RPBE": 1.2}, {"member": "PtSi(011)", "rev-vdW-DF2": 0.94, "r²SCAN+rVV10": 0.92, "optB88-vdW": 0.95, "RPBE": 1.31}, {"member": "Rh(100)", "rev-vdW-DF2": 0.55, "r²SCAN+rVV10": 0.46, "optB88-vdW": 0.69, "RPBE": 1.12}, {"member": "Rh(111)", "rev-vdW-DF2": 0.66, "r²SCAN+rVV10": 0.62, "optB88-vdW": 0.75, "RPBE": 1.19}, {"member": "Rh(211)", "rev-vdW-DF2": 0.52, "r²SCAN+rVV10": 0.52, "optB88-vdW": 0.52, "RPBE": 0.89}, {"member": "RhAl(110)", "rev-vdW-DF2": 1.28, "r²SCAN+rVV10": 1.34, "optB88-vdW": 1.34, "RPBE": 1.72}, {"member": "Ru(0001)", "rev-vdW-DF2": 0.4, "r²SCAN+rVV10": 0.37, "optB88-vdW": 0.51, "RPBE": 0.94}, {"member": "Ru(10-11)", "rev-vdW-DF2": 0.2, "r²SCAN+rVV10": 0.15, "optB88-vdW": 0.31, "RPBE": 0.71}, {"member": "Ru(10-15)", "rev-vdW-DF2": 0.35, "r²SCAN+rVV10": 0.31, "optB88-vdW": 0.47, "RPBE": 0.85}, {"member": "RuAl(100)", "rev-vdW-DF2": 1.08, "r²SCAN+rVV10": 1.34, "optB88-vdW": 0.98, "RPBE": 1.33}, {"member": "RuAl(110)", "rev-vdW-DF2": 0.64, "r²SCAN+rVV10": 0.61, "optB88-vdW": 0.69, "RPBE": 1.08}, {"member": "ScSi(010)", "rev-vdW-DF2": 1.13, "r²SCAN+rVV10": 1.21, "optB88-vdW": 1.1, "RPBE": 1.54}, {"member": "TaSi₂(10-12)", "note": "It moves an atom of the slab by 0.92 Å, so it doesn't simply lie on the face as that was cut.", "rev-vdW-DF2": 0.53, "r²SCAN+rVV10": 0.56, "optB88-vdW": 0.51, "RPBE": 1.04}, {"member": "TiN(100)", "rev-vdW-DF2": 1.9, "r²SCAN+rVV10": 1.99, "optB88-vdW": 1.91, "RPBE": 2.42}, {"member": "TiSi(210)", "rev-vdW-DF2": 0.63, "r²SCAN+rVV10": 0.7, "optB88-vdW": 0.65, "RPBE": 1.15}, {"member": "Ti₅Si₃(0001)", "note": "It has no spin in r²SCAN+rVV10, which would make the slab a stronger magnet. Its energy includes rev-vdW-DF2's change with spin less the clean slab's, of -0.01 eV. It had the program's warning on its electronic state: unconfirmed state.", "rev-vdW-DF2": -0.05, "r²SCAN+rVV10": -0.01, "optB88-vdW": 0.01, "RPBE": 0.59}, {"member": "W(110)", "rev-vdW-DF2": 0.04, "r²SCAN+rVV10": -0.04, "optB88-vdW": 0.13, "RPBE": 0.52}, {"member": "ZrSi₂(021)", "rev-vdW-DF2": 0.51, "r²SCAN+rVV10": 0.51, "optB88-vdW": 0.49, "RPBE": 0.91}, {"member": "hexagonal MoSi₂(10-11)", "rev-vdW-DF2": 0.38, "r²SCAN+rVV10": 0.34, "optB88-vdW": 0.39, "RPBE": 0.69}, {"member": "tetragonal MoSi₂(110)", "rev-vdW-DF2": 0.57, "r²SCAN+rVV10": 0.59, "optB88-vdW": 0.62, "RPBE": 1.05}, {"member": "tetragonal MoSi₂(112)", "rev-vdW-DF2": 0.59, "r²SCAN+rVV10": 0.59, "optB88-vdW": 0.58, "RPBE": 0.97}, {"member": "tetragonal WSi₂(112)", "note": "It moves distant atoms of the slab by up to 0.41 Å, so its energy may include a change of the face itself.", "rev-vdW-DF2": 0.54, "r²SCAN+rVV10": 0.51, "optB88-vdW": 0.54, "RPBE": 0.93}, {"member": "β-Mo₂N(001)", "rev-vdW-DF2": 0.44, "r²SCAN+rVV10": 0.49, "optB88-vdW": 0.51, "RPBE": 1.02}, {"member": "γ-TiAl(110)", "rev-vdW-DF2": 0.49, "r²SCAN+rVV10": 0.53, "optB88-vdW": 0.51, "RPBE": 1.02}, {"member": "δ-Ni₂Si(100)", "rev-vdW-DF2": 1.02, "r²SCAN+rVV10": 1.01, "optB88-vdW": 1.01, "RPBE": 1.38}, {"member": "ε-TaN(10-11)", "rev-vdW-DF2": 0.02, "r²SCAN+rVV10": 0.02, "optB88-vdW": 0.0, "RPBE": 0.46}, {"member": "η₂-CuAl(001)", "rev-vdW-DF2": 0.68, "r²SCAN+rVV10": 0.88, "optB88-vdW": 0.55, "RPBE": 1.0}, {"member": "θ-CuAl₂(001)", "rev-vdW-DF2": 0.26, "r²SCAN+rVV10": 0.16, "optB88-vdW": 0.2, "RPBE": 0.57}, {"member": "θ-CuAl₂(101)", "rev-vdW-DF2": 1.09, "r²SCAN+rVV10": 1.07, "optB88-vdW": 1.06, "RPBE": 1.46}], "agreement": {"margin": 0.05, "all methods but RPBE": {"on_each_member's_sign": {"agree": 55, "disagree": 0, "too_close_to_tell": 5}, "on_each_pair's_order": {"agree": 1473, "disagree": 49, "too_close_to_tell": 248}}, "all methods": {"on_each_member's_sign": {"agree": 55, "disagree": 0, "too_close_to_tell": 5}, "on_each_pair's_order": {"agree": 1426, "disagree": 73, "too_close_to_tell": 271}}, "r²SCAN+rVV10 against rev-vdW-DF2": {"on_each_member's_sign": {"agree": 56, "disagree": 0, "too_close_to_tell": 4}, "on_each_pair's_order": {"agree": 1539, "disagree": 13, "too_close_to_tell": 218}, "mean_difference": 0.00783, "mean_absolute_difference_as_percent_of_the_mean_size": 8.5, "mean_absolute_difference_in_changes_between_members_as_percent_of_their_mean_size": 18.9}, "optB88-vdW against rev-vdW-DF2": {"on_each_member's_sign": {"agree": 56, "disagree": 0, "too_close_to_tell": 4}, "on_each_pair's_order": {"agree": 1537, "disagree": 6, "too_close_to_tell": 227}, "mean_difference": 0.0133, "mean_absolute_difference_as_percent_of_the_mean_size": 7.0, "mean_absolute_difference_in_changes_between_members_as_percent_of_their_mean_size": 14.9}, "RPBE against rev-vdW-DF2": {"on_each_member's_sign": {"agree": 57, "disagree": 0, "too_close_to_tell": 3}, "on_each_pair's_order": {"agree": 1505, "disagree": 23, "too_close_to_tell": 242}, "mean_difference": 0.435, "mean_absolute_difference_as_percent_of_the_mean_size": 66.2, "mean_absolute_difference_in_changes_between_members_as_percent_of_their_mean_size": 22.3}}}]}